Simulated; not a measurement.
{"material": "amorphous Si₂N₂O", "defect": "interstitial Cu", "method": "These results are calculated by density functional theory, in the hybrid HSE06 unless a key names another functional. The film is modelled by 6 periodic cells, with no surface, which were chosen from 32 for a low energy, a wide gap and few dangling bonds. First the learned potential PET-MAD-S 1.6 quenched 1 from the melt at about 60 K/ps, with springs to keep hot anions from pairing; learned NEP potentials quenched 5 from the melt at about 4 K/ps and a chosen density, with springs against gas molecules, and the learned PET-MAD-S 1.6 annealed those. r²SCAN then aged each by keeping whichever of over 100 local disturbances lowered it, and r²SCAN+rVV10 relaxed it to zero stress. Plain r²SCAN then relaxed its atoms once more. Each site is a random hollow of a cell. The film only relaxes about the defect, and isn't melted or annealed with it, so an impurity that was there during growth may be bonded otherwise. The search can move the defect by a bond or more, and to another place at each charge. Our plane-wave PAW DFT code relaxed each charge at fixed volume and spin, first in r²SCAN (500 eV) from distorted starts and from the neighbouring charges' structures, and then in HSE06 (450 eV) from the best of those, at the k-point (¼, ¼, ¼), with Γ too for the band edges. Spin–orbit coupling and zero-point motion are left out. Charged cells have Kumagai and Oba's correction, and vertical levels that of Gake et al., both in our own code, with the film's dielectric constants from perturbation theory in r²SCAN, at Γ in one to three of its cells.", "known_error": "In our tests, mostly on vacancies, H and main-group guests in oxides and nitrides, a site's thermodynamic level in HSE06 moved by 0.05 eV in VASP at the same structures (root mean square), by 0.2 in a cell four times as large, and by 0.2 with 60% more starts, which moved a mean of six sites by 0.1. Most hardly moved, and a few by 1 eV or more. Those starts moved HSE06's vertical levels by 0.4 eV, and formation energies in both HSE06 and r²SCAN by 0.2, apart from two sites in Si₃N₄. Where we compared them, HSE06's gaps of such cells lay from about 1.5 eV under measured ones (SiO₂ and AlN) to about 1 over (Nb₂O₅), so whether a level near an edge is in a real film's gap isn't settled.", "check_against_measurements": "We found no measured level of an identified defect in an amorphous nitride. In HSE06, eleven vertical levels in amorphous oxides were 0.9 eV from measured absorption, photoemission and detrapping energies (root mean square), which misses our bar of 0.6, though an absorption also has the attraction that these leave out. The error in a change was 1.2 eV, against 2.1 for predicting none. HSE06's thermodynamic levels in two silicate glasses failed against redox potentials in melts: under 80% of pairs were in order, and changes were worse than predicting none. A melt compensates each charge and these cells don't, and the errors follow the defect's charge, by about 1 eV for each unit.", "definitions": "A level is the Fermi level at which two relaxed charges are equal in energy, whatever barrier lies between them. A vertical level keeps the atoms of its first charge, and has no attraction between electron and hole. Each method's edges are its own highest filled and lowest empty levels of the same cell with nothing added. They can be tail states, and they and the film's own traps can lie on the miscoordinated atoms that a fast quench leaves. U is the level at which a charge gains an electron less that at which it loses one. It is given only at sites where every carrier is on or beside the defect, and the spin on the Cu changes in both steps with no bond between anions made or broken, so its mean needn't be the difference of the mean levels. A carrier counts as spread if under about half of it lies in a sphere of 15 atoms' volume. So small a cell can't hold a shallow, hydrogen-like state. A state with no unpaired electron is spin-restricted. Each method has its own state of each charge, which is the lowest that it found, except that one with a spread carrier has to be 0.7 eV lower to count, and one with a carrier trapped elsewhere 0.5 eV. Charges that weren't tried can be lower, as the film itself can trap further carriers. A bond is any contact within 0.45 Å of the covalent radii's sum that no third atom bridges at over 80°. Formation energies have the Fermi level at the method's own valence edge, and exchange atoms with fcc Cu. They leave out what the glass itself gained, where undoing the defect shows a gain. If the Cu held all the change, its formal valence would be the charge.", "charges_tried": ["+2", "+1", "0", "−1"], "charges_left_out_as_too_large_for_the_cell": ["+3"], "sites": 6, "levels": [{"charges": "+2/+1", "above_valence_edge_in_hse06_ev": {"mean": 0.27, "standard_deviation": 0.27, "sites": 6}, "below_conduction_edge_in_hse06_ev": {"mean": 4.41, "standard_deviation": 0.28, "sites": 6}, "above_valence_edge_by_site_in_hse06_ev": [0.45, -0.14, 0.05, 0.5, 0.25, 0.53], "above_valence_edge_where_all_carriers_are_on_or_beside_the_defect_in_hse06_ev": {"mean": 0.43, "standard_deviation": 0.13, "sites": 4}, "above_valence_edge_in_r2scan_ev": {"mean": -0.22, "standard_deviation": 0.29, "sites": 6}, "notes_on_hse06": ["At 2 of the 6 sites a carrier lies mainly on the film's atoms beyond the defect's first neighbours at charge +2, in a trap that the film has anyway or that the defect made.", "At 1 of the 6 sites it lies below the valence edge, so charge +2 is at best metastable."]}, {"charges": "+1/0", "above_valence_edge_in_hse06_ev": {"mean": 3.16, "standard_deviation": 0.4, "sites": 6}, "below_conduction_edge_in_hse06_ev": {"mean": 1.53, "standard_deviation": 0.21, "sites": 6}, "above_valence_edge_by_site_in_hse06_ev": [3.83, 3.03, 2.8, 3.47, 2.96, 2.86], "above_valence_edge_in_r2scan_ev": {"mean": 2.33, "standard_deviation": 0.44, "sites": 6}}, {"charges": "0/−1", "above_valence_edge_in_hse06_ev": {"mean": 2.78, "standard_deviation": 0.69, "sites": 6}, "below_conduction_edge_in_hse06_ev": {"mean": 1.9, "standard_deviation": 0.49, "sites": 6}, "above_valence_edge_by_site_in_hse06_ev": [3.8, 2.6, 2.01, 2.94, 2.11, 3.24], "above_valence_edge_in_r2scan_ev": {"mean": 2.09, "standard_deviation": 0.67, "sites": 6}}, {"charges": "+1/−1", "above_valence_edge_in_hse06_ev": {"mean": 2.97, "standard_deviation": 0.51, "sites": 6}, "below_conduction_edge_in_hse06_ev": {"mean": 1.71, "standard_deviation": 0.29, "sites": 6}, "above_valence_edge_by_site_in_hse06_ev": [3.81, 2.82, 2.4, 3.2, 2.54, 3.05], "above_valence_edge_in_r2scan_ev": {"mean": 2.21, "standard_deviation": 0.51, "sites": 6}}], "vertical_levels": [{"from_charge": "+2", "to_charge": "+1", "above_valence_edge_in_hse06_ev": {"mean": 1.47, "standard_deviation": 0.23, "sites": 4}, "below_conduction_edge_in_hse06_ev": {"mean": 3.34, "standard_deviation": 0.28, "sites": 4}, "above_valence_edge_by_site_in_hse06_ev": [1.61, null, null, 1.37, 1.21, 1.7], "notes_on_hse06": ["At 2 of the 6 sites there is no value, as a carrier lay away from the defect, the orbital nearest the gap wasn't the defect's, the changed state wasn't found on it, or a calculation failed. The mean leaves such sites out."]}, {"from_charge": "+1", "to_charge": "+2", "above_valence_edge_in_hse06_ev": {"mean": -0.74, "standard_deviation": 0.26, "sites": 2}, "below_conduction_edge_in_hse06_ev": {"mean": 5.7, "standard_deviation": 0.52, "sites": 2}, "above_valence_edge_by_site_in_hse06_ev": [-0.93, null, null, -0.56, null, null], "notes_on_hse06": ["At 2 of the 6 sites it lies within the valence band.", "At 4 of the 6 sites there is no value, as a carrier lay away from the defect, the orbital nearest the gap wasn't the defect's, the changed state wasn't found on it, or a calculation failed. The mean leaves such sites out."]}, {"from_charge": "+1", "to_charge": "0", "above_valence_edge_in_hse06_ev": {"mean": 4.29, "sites": 1}, "below_conduction_edge_in_hse06_ev": {"mean": 0.34, "sites": 1}, "above_valence_edge_by_site_in_hse06_ev": [null, 4.29, null, null, null, null], "notes_on_hse06": ["At 5 of the 6 sites there is no value, as a carrier lay away from the defect, the orbital nearest the gap wasn't the defect's, the changed state wasn't found on it, or a calculation failed. The mean leaves such sites out."]}, {"from_charge": "0", "to_charge": "+1", "above_valence_edge_in_hse06_ev": {"mean": 1.37, "standard_deviation": 0.64, "sites": 6}, "below_conduction_edge_in_hse06_ev": {"mean": 3.31, "standard_deviation": 0.56, "sites": 6}, "above_valence_edge_by_site_in_hse06_ev": [1.98, 1.69, 1.09, 2.02, 0.39, 1.08]}, {"from_charge": "0", "to_charge": "−1", "above_valence_edge_in_hse06_ev": {"mean": 4.3, "standard_deviation": 0.49, "sites": 6}, "below_conduction_edge_in_hse06_ev": {"mean": 0.39, "standard_deviation": 0.35, "sites": 6}, "above_valence_edge_by_site_in_hse06_ev": [5.0, 4.39, 3.89, 4.65, 3.66, 4.21]}, {"from_charge": "−1", "to_charge": "0", "above_valence_edge_in_hse06_ev": {"mean": 1.58, "standard_deviation": 0.79, "sites": 6}, "below_conduction_edge_in_hse06_ev": {"mean": 3.11, "standard_deviation": 0.6, "sites": 6}, "above_valence_edge_by_site_in_hse06_ev": [2.6, 1.58, 0.6, 1.66, 0.78, 2.24]}], "u_by_charge_in_hse06_ev": {"+1": {"mean": 2.85, "standard_deviation": 0.44, "sites": 4}, "0": {"mean": -0.37, "standard_deviation": 0.47, "sites": 6}}, "states_in_hse06": [{"charge": "+2", "sites_by_where_its_carriers_lie": {"on or beside the defect": 4, "some trapped elsewhere in the film": 2}, "sites_where_it_is_the_lowest_of_the_charges_tried_somewhere_in_the_gap": 5, "sites_by_unpaired_electrons": {"1": 6}, "sites_by_element_with_most_spin": {"N": 3, "Cu": 3}, "the_guests_spin_and_bonds_are_of": "the 4 of these sites with no carrier elsewhere", "spin_on_the_added_Cu_where_the_state_has_unpaired_electrons": {"mean": 0.49, "standard_deviation": 0.19, "sites": 4}, "bonds_of_the_added_Cu": {"N": {"mean_number": 2.5, "mean_length_angstrom": 2.0}, "O": {"mean_number": 0.8, "mean_length_angstrom": 2.1}}, "formation_energy_in_r2scan_ev": {"mean": 0.74, "standard_deviation": 0.98, "sites": 6}}, {"charge": "+1", "sites_by_where_its_carriers_lie": {"on or beside the defect": 6}, "sites_where_it_is_the_lowest_of_the_charges_tried_somewhere_in_the_gap": 6, "sites_by_unpaired_electrons": {"0": 6}, "bonds_of_the_added_Cu": {"N": {"mean_number": 1.8, "mean_length_angstrom": 2.1}, "O": {"mean_number": 0.8, "mean_length_angstrom": 2.08}, "Si": {"mean_number": 0.2, "mean_length_angstrom": 2.51}}, "formation_energy_in_r2scan_ev": {"mean": 0.52, "standard_deviation": 0.69, "sites": 6}}, {"charge": "0", "sites_by_where_its_carriers_lie": {"on or beside the defect": 6}, "sites_where_it_is_the_lowest_of_the_charges_tried_somewhere_in_the_gap": 1, "sites_by_unpaired_electrons": {"1": 6}, "sites_by_element_with_most_spin": {"Cu": 6}, "spin_on_the_added_Cu_where_the_state_has_unpaired_electrons": {"mean": 0.37, "standard_deviation": 0.03, "sites": 6}, "bonds_of_the_added_Cu": {"N": {"mean_number": 1.5, "mean_length_angstrom": 2.16}, "Si": {"mean_number": 1.2, "mean_length_angstrom": 2.47}, "O": {"mean_number": 0.7, "mean_length_angstrom": 2.17}}, "formation_energy_in_r2scan_ev": {"mean": 2.86, "standard_deviation": 0.55, "sites": 6}}, {"charge": "−1", "sites_by_where_its_carriers_lie": {"on or beside the defect": 6}, "sites_where_it_is_the_lowest_of_the_charges_tried_somewhere_in_the_gap": 6, "sites_by_unpaired_electrons": {"0": 6}, "bonds_of_the_added_Cu": {"N": {"mean_number": 1.3, "mean_length_angstrom": 2.13}, "Si": {"mean_number": 1.2, "mean_length_angstrom": 2.22}, "O": {"mean_number": 0.7, "mean_length_angstrom": 2.22}}, "formation_energy_in_r2scan_ev": {"mean": 4.95, "standard_deviation": 0.74, "sites": 6}}], "film": {"cells": 6, "atoms_in_a_cell": {"N": 44, "O": 22, "Si": 44}, "atoms_of_all_its_cells_by_number_of_bonds_in_r2scan": {"N": {"2": 3, "3": 257, "4": 4}, "O": {"2": 128, "3": 4}, "Si": {"4": 259, "5": 5}}, "density_in_r2scan_rvv10_g_per_cm3": 2.84, "static_dielectric_constant_in_r2scan": 6.31, "electronic_dielectric_constant_in_r2scan": 3.33, "gap_in_hse06_ev": 4.68, "gap_in_r2scan_ev": 3.73, "cells_found_to_trap_one_hole_stably_with_nothing_added_in_hse06": "6 of 6", "level_of_that_hole_above_valence_edge_in_hse06_ev": {"mean": 0.44, "standard_deviation": 0.3, "sites": 6}, "cells_found_to_trap_one_electron_stably_with_nothing_added_in_hse06": "6 of 6", "level_of_that_electron_above_valence_edge_in_hse06_ev": {"mean": 3.75, "standard_deviation": 0.5, "sites": 6}}, "run_times": ["a batch of r²SCAN relaxations in our DFT code, 140 runs (110 to 111 atoms): 11 to 608 s each on 16 vCPUs (AMD EPYC, Intel Xeon).", "a batch of r²SCAN single points in our DFT code, 6 runs (110 atoms): 8 to 13 s each on 16 vCPUs (AMD EPYC).", "a batch of HSE06 relaxations in our DFT code, 38 runs (110 to 111 atoms): 46 to 788 s each on 16 vCPUs (AMD EPYC, Intel Xeon).", "a batch of HSE06 single points in our DFT code, 12 runs (110 to 111 atoms): 23 to 7,246 s each on 16 vCPUs (AMD EPYC)."]}